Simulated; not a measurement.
{"formula": "Mg2NiAu", "space_group": "P4/mmm", "property": "orbital make-up of the electronic states", "method": {"name": "r²SCAN, with Löwdin's projections of the states", "program": "our DFT code", "known_error": "In our tests on 61 crystals, our DFT code and VASP agreed within 0.05 eV on a centre and 1 point on a share nine times in ten, but another choice of orbitals often changes a share by 10 to 60% of itself, and typically moves a centre by 0.1 eV, or by 0.3 for an early metal's d and 0.7 for a metal's p."}, "notes": ["Our DFT code projects the states on free atoms' orbitals, made orthogonal by Löwdin's method, and our own script averages over energy, so counts and shares are approximate.", "A shell's centre is the mean energy of the middle 80% of its filled states, over all its element's atoms, and its marks are the means around their 10% and 90% points. Its count includes its share of the bonds, so a formally empty shell has one too.", "Energies are from the Fermi level, and states are counted down to −12 eV. A shell may have gaps between its marks, so its centre is a mean and needn't be a level. Weight in a distant band can pull a mark far out, and the centre too.", "Densities of states are of both spins, and are converged to about 5%, except beside narrow peaks and in dips. Those at the Fermi level are averaged over about 0.1 eV, so beside a steep edge they take in its tail.", "These states are calculated without spin–orbit coupling, which would split Au 5d."], "caution": "Some of these results are doubtful; see the notes after them.", "structure": {"cell": {"a": 4.305, "c": 3.376}, "sites": [["Mg", "2e", 0, 0.5, 0.5], ["Ni", "1a", 0, 0, 0], ["Au", "1c", 0.5, 0.5, 0]], "relaxed_in": "r²SCAN", "starting_structure": "a calculated one from the Alexandria database"}, "values": {"filled_shells": {"Ni 3d": {"electrons_per_atom": 9.1, "centre_eV": -1.41, "lower_mark_eV": -2.1, "upper_mark_eV": -0.7}, "Au 5d": {"electrons_per_atom": 9.8, "centre_eV": -5.41, "lower_mark_eV": -6.1, "upper_mark_eV": -4.3}}, "states_at_the_fermi_level_per_eV_per_atom": 0.43, "mean_states_per_eV_per_atom_in_ranges_from_the_fermi_level": {"−1.5 to 0 eV": 1.18, "−0.3 to 0 eV": 0.55, "0 to 0.3 eV": 0.39, "0 to 1.5 eV": 0.32}, "shares_at_the_fermi_level_percent": {"Ni 3d": 42, "Au 5d": 4, "the rest": 54}, "states_at_the_fermi_level_per_eV_per_atom_of_its_element": {"Ni 3d": 0.71, "Au 5d": 0.065}}, "ground_state": {"method": "r²SCAN", "program": "our DFT code", "energy_above_hull_meV_per_atom": 87, "magnetic_order": "none"}, "notes_on_the_results": {"notes": ["Within 1.5 eV of the Fermi level the density of states, per eV and atom and averaged over about 0.1 eV, is highest (3.21) at −1.30 eV. It stays above half of that from −1.83 to −1.07 eV, which reaches beyond those 1.5 eV. Within 1.5 eV of the Fermi level it is lowest (0.26) at the upper end of that range.", "The rest of the states lies in shells that aren't named, such as most elements' outer s, or in no orbital, as between the atoms. At the Fermi level it is so large that the named shells are a poor description. Most metals' empty p shells aren't projected on, so their neighbours' counts and shares take in part of that weight."]}, "run_times": {"this_property": ["Our DFT code, r²SCAN single point with density of states (4 atoms, 704 k-points, 4,275-point k-mesh for the density of states): 16 s on 4 vCPUs (Intel Xeon)."]}}